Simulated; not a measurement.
{"material": "amorphous Al₁O₁.₂₉N₀.₁₄ on InGaAs₂", "family": "amorphous insulators on silicon, germanium and other cubic channels", "design": {"channel": "InGaAs2", "host": "Al", "guest": "Al", "share": 0.3, "nitrogen": 0.1}, "what": "one periodic stack of amorphous Al₁O₁.₂₉N₀.₁₄ and InGaAs₂(001), with two interfaces", "formula": "Al71Ga24In24As40N11O102", "method": "A stack is periodic, with two abrupt interfaces on InGaAs₂(001), and has no native oxide, interlayer, hydrogen or fixed charge. Both of the channel's faces end in Ga and In. The insulator has just enough extra anions to take the electrons of the faces' cut bonds. The channel is an unstrained, ordered cell of eight atoms, and not a random alloy. The insulator was melted and quenched between the faces by the learned potential PET-MAD, with every mass set to 25 u, under restraints that keep the channel whole, its back bonds free of anions, the anions apart and the film unpolarised. Then r²SCAN relaxed it for up to about eight steps at one k-point, with the channel's inner planes held, and lined up the two sides by the potentials at their atoms. The insulator's edges are medians over 6 cells of the glass alone, which PET-MAD quenched and r²SCAN relaxed. They are from PBE0 with 1/ε∞ of exact exchange, in one snapshot of PET-MAD's zero-point and 300 K vibrations. The channel's edges are HSE06's at r²SCAN's lattice, with the valence edge raised as spin–orbit coupling raises r²SCAN's. The code is our DFT code, but for the channel's lattice and spin–orbit shift and the glass's ε∞, which are VASP's.", "check_against_measurements": {"summary": "This method failed its check, against internal photoemission from one group on 12 channels and photoemission from seven groups on silicon. Between channels, a change in the insulator's conduction edge over the channel's valence edge was 0.68 eV off (root mean square), where 0.5 was allowed and predicting no change gives 0.70. A change of insulator was 0.69 eV off for electrons, against 0.64, and 0.87 for holes, against 0.92. Without silica, both were about twice as far off as predicting no change. Against internal photoemission, the conduction edges of insulators other than silica lay 0.5 eV too low on silicon, on average, and 0.5 eV too high on germanium. Barriers for holes were 0.7 eV too high on average, and Al₂O₃'s and HfO₂'s on silicon 0.9 to 2.3 eV too high. Nine of the alloy channels weren't compared, SiGe among them. The channel's gap, which the barrier for electrons subtracts, is unchecked, as are the density, the permittivity and the bonds.", "properties": {}}, "caveats": ["The potential feels no long-range field, and it sets where the ions near the interface end up, and so the interface's dipole. Melting eight pairs again in r²SCAN moved their mean barriers by up to 0.7 eV, and the standard errors leave that out.", "A stack has a gap if r²SCAN gives it over 0.3 eV at its one k-point. The others are averaged in, and the mean is unsound if they are the majority.", "By our own rule, a cell is partly crystallised if its cations' strongest Bragg peak is over half a perfect crystal's. Glassy ones have 0.15 to 0.4 of it, and some lie between.", "The hybrid's gaps of these glasses can miss those of real films by about 2 eV either way. Silica's is 9.9 eV against a measured 8.9 (Afanas'ev and Stesmans, 2000)."], "against_photoemission": "This very pair wasn't compared. In the check's Al₂O₃ on InGaAs₂, the insulator's conduction edge over the channel's valence edge is 0.27 eV below one group's measured value, and the barrier for holes is 1.33 eV above what follows from that group's gap of the insulator. Nitrogen moves the valence edge, and this design may miss by another amount.", "this_stack": {"electron_barrier_ev": 3.058, "hole_barrier_ev": 2.902, "r2scan_gap_at_one_k_point_ev": 1.354}, "mean_of_all_stacks": {"electron_barrier_ev": 2.822, "hole_barrier_ev": 3.137, "percent_with_a_gap": 100.0}, "partly_crystallised": false, "strongest_bragg_peak_of_the_cations": 0.15, "mean_atom_of_the_channel_faces": {"bonds_to_insulator_anions": 2.125, "bonds_to_insulator_cations": 0.75, "bonds_along_the_face": 0.0, "share_with_under_four_bonds": 0.0}, "largest_force_left_ev_angstrom": 0.103, "quench_ps": 13.8, "structure_from_learned_potential": {"lattice_angstrom": [[11.782, 0.0, 0.0], [0.0, 11.782, 0.0], [0.0, 0.0, 32.169]], "sites_fractional": [["Ga", 0.0129, 0.0179, 0.4486], ["In", 0.2378, 0.2426, 0.4544], ["Ga", 0.9945, 0.4942, 0.451], ["In", 0.2635, 0.7797, 0.4604], ["Ga", 0.4682, 0.0067, 0.4594], ["In", 0.7461, 0.2998, 0.4651], ["Ga", 0.4195, 0.513, 0.4658], ["In", 0.7796, 0.7905, 0.446], ["As", 0.1076, 0.3678, 0.4081], ["As", 0.383, 0.1326, 0.4096], ["As", 0.1184, 0.875, 0.4098], ["As", 0.3724, 0.641, 0.4107], ["As", 0.5924, 0.3921, 0.4183], ["As", 0.8745, 0.1471, 0.416], ["As", 0.6083, 0.8919, 0.414], ["As", 0.8842, 0.6286, 0.4078], ["Ga", 0.9929, 0.2487, 0.3647], ["In", 0.252, 0.0006, 0.365], ["Ga", 0.003, 0.7502, 0.3642], ["In", 0.2471, 0.4986, 0.3667], ["Ga", 0.5069, 0.2565, 0.367], ["In", 0.7534, 0.0098, 0.3678], ["Ga", 0.5049, 0.7548, 0.3667], ["In", 0.7411, 0.4954, 0.3676], ["As", 0.1151, 0.125, 0.3205], ["As", 0.385, 0.375, 0.3205], ["As", 0.1151, 0.625, 0.3205], ["As", 0.385, 0.875, 0.3205], ["As", 0.6151, 0.125, 0.3205], ["As", 0.885, 0.375, 0.3205], ["As", 0.6151, 0.625, 0.3205], ["As", 0.885, 0.875, 0.3205], ["Ga", 0.0, 0.0, 0.2747], ["In", 0.25, 0.25, 0.2747], ["Ga", 0.0, 0.5, 0.2747], ["In", 0.25, 0.75, 0.2747], ["Ga", 0.5, 0.0, 0.2747], ["In", 0.75, 0.25, 0.2747], ["Ga", 0.5, 0.5, 0.2747], ["In", 0.75, 0.75, 0.2747], ["As", 0.1151, 0.375, 0.2289], ["As", 0.385, 0.125, 0.2289], ["As", 0.1151, 0.875, 0.2289], ["As", 0.385, 0.625, 0.2289], ["As", 0.6151, 0.375, 0.2289], ["As", 0.885, 0.125, 0.2289], ["As", 0.6151, 0.875, 0.2289], ["As", 0.885, 0.625, 0.2289], ["Ga", 0.0, 0.25, 0.1831], ["In", 0.25, 0.0, 0.1831], ["Ga", 0.0, 0.75, 0.1831], ["In", 0.25, 0.5, 0.1831], ["Ga", 0.5, 0.25, 0.1831], ["In", 0.75, 0.0, 0.1831], ["Ga", 0.5, 0.75, 0.1831], ["In", 0.75, 0.5, 0.1831], ["As", 0.1151, 0.125, 0.1373], ["As", 0.385, 0.375, 0.1373], ["As", 0.1151, 0.625, 0.1373], ["As", 0.385, 0.875, 0.1373], ["As", 0.6151, 0.125, 0.1373], ["As", 0.885, 0.375, 0.1373], ["As", 0.6151, 0.625, 0.1373], ["As", 0.885, 0.875, 0.1373], ["Ga", 0.0034, 0.9998, 0.0922], ["In", 0.258, 0.2413, 0.0911], ["Ga", 0.005, 0.4984, 0.0943], ["In", 0.2505, 0.7517, 0.0914], ["Ga", 0.5084, 0.9989, 0.0885], ["In", 0.7494, 0.2446, 0.0917], ["Ga", 0.4983, 0.5023, 0.0928], ["In", 0.7546, 0.7468, 0.0903], ["As", 0.1271, 0.3796, 0.0505], ["As", 0.3894, 0.1172, 0.0393], ["As", 0.1351, 0.891, 0.0442], ["As", 0.3942, 0.6332, 0.0444], ["As", 0.6166, 0.3825, 0.0486], ["As", 0.881, 0.1122, 0.0477], ["As", 0.6295, 0.8723, 0.0385], ["As", 0.9099, 0.6339, 0.0498], ["Ga", 0.9944, 0.2624, 0.0119], ["In", 0.2939, 0.9637, 0.989], ["Ga", 0.0276, 0.7663, 0.9994], ["In", 0.2298, 0.5359, 0.0052], ["Ga", 0.485, 0.2753, 0.0047], ["In", 0.8014, 0.9538, 0.991], ["Ga", 0.5073, 0.7531, 0.9942], ["In", 0.7761, 0.498, 0.0112], ["Al", 0.2478, 0.0746, 0.7239], ["Al", 0.3378, 0.3805, 0.5268], ["O", 0.1934, 0.4837, 0.7416], ["O", 0.3451, 0.837, 0.6459], ["O", 0.6877, 0.5135, 0.8316], ["O", 0.4959, 0.9561, 0.5875], ["O", 0.3847, 0.3809, 0.9746], ["Al", 0.2161, 0.5207, 0.609], ["Al", 0.7824, 0.6632, 0.6428], ["O", 0.3327, 0.6666, 0.7807], ["Al", 0.6222, 0.4053, 0.863], ["Al", 0.1065, 0.831, 0.8212], ["O", 0.7584, 0.6587, 0.8986], ["O", 0.3592, 0.966, 0.7273], ["O", 0.4799, 0.3159, 0.5256], ["Al", 0.9557, 0.0511, 0.5757], ["O", 0.2157, 0.2199, 0.9414], ["Al", 0.3668, 0.7571, 0.8232], ["Al", 0.6532, 0.589, 0.9336], ["O", 0.9915, 0.9093, 0.8063], ["Al", 0.212, 0.5745, 0.7885], ["O", 0.7052, 0.2384, 0.7126], ["O", 0.9025, 0.4366, 0.8721], ["Al", 0.3597, 0.6569, 0.5491], ["O", 0.7107, 0.2779, 0.6273], ["O", 0.3065, 0.4031, 0.473], ["Al", 0.3634, 0.9671, 0.787], ["Al", 0.101, 0.3719, 0.7626], ["Al", 0.8455, 0.7867, 0.7211], ["N", 0.7068, 0.2849, 0.8786], ["O", 0.7324, 0.0162, 0.6274], ["O", 0.5939, 0.1046, 0.8809], ["O", 0.7412, 0.7634, 0.6784], ["N", 0.8702, 0.1584, 0.8411], ["Al", 0.6421, 0.8617, 0.7018], ["Al", 0.964, 0.5388, 0.5923], ["O", 0.5627, 0.4832, 0.9063], ["Al", 0.5047, 0.3728, 0.7213], ["Al", 0.1013, 0.6564, 0.5294], ["Al", 0.1926, 0.1001, 0.5285], ["Al", 0.429, 0.646, 0.7369], ["Al", 0.8037, 0.1536, 0.6385], ["O", 0.1242, 0.0469, 0.6909], ["O", 0.4155, 0.4905, 0.7255], ["Al", 0.4795, 0.2213, 0.7998], ["Al", 0.2759, 0.5097, 0.6957], ["O", 0.1125, 0.696, 0.795], ["Al", 0.0301, 0.6628, 0.6768], ["Al", 0.8606, 0.2918, 0.8698], ["Al", 0.91, 0.1424, 0.9381], ["Al", 0.9046, 0.8475, 0.5193], ["O", 0.7797, 0.7624, 0.5109], ["O", 0.6756, 0.016, 0.7161], ["O", 0.1072, 0.8563, 0.8773], ["Al", 0.8545, 0.4299, 0.5327], ["Al", 0.8473, 0.6861, 0.9436], ["O", 0.3874, 0.8885, 0.4829], ["N", 0.905, 0.9141, 0.7003], ["O", 0.3, 0.6437, 0.6022], ["O", 0.4594, 0.0647, 0.814], ["Al", 0.7117, 0.2958, 0.7621], ["O", 0.0653, 0.1348, 0.5556], ["O", 0.3226, 0.6597, 0.6959], ["O", 0.956, 0.3933, 0.5735], ["N", 0.5048, 0.3851, 0.8238], ["Al", 0.9945, 0.5266, 0.8455], ["Al", 0.9444, 0.2018, 0.7929], ["O", 0.5905, 0.1686, 0.5795], ["Al", 0.2637, 0.3513, 0.9374], ["O", 0.7658, 0.1051, 0.9467], ["Al", 0.4777, 0.3828, 0.9301], ["O", 0.8603, 0.9483, 0.5563], ["O", 0.1994, 0.9809, 0.9366], ["O", 0.8608, 0.3081, 0.7649], ["N", 0.4308, 0.5282, 0.5248], ["O", 0.1341, 0.6722, 0.9731], ["O", 0.7153, 0.8181, 0.7503], ["O", 0.2904, 0.4278, 0.6492], ["Al", 0.5778, 0.4977, 0.7935], ["Al", 0.1302, 0.1117, 0.9249], ["O", 0.2851, 0.2211, 0.5222], ["O", 0.5405, 0.1438, 0.658], ["Al", 0.4532, 0.182, 0.5479], ["O", 0.8983, 0.6321, 0.8214], ["Al", 0.7264, 0.2413, 0.5718], ["Al", 0.0132, 0.2581, 0.5882], ["Al", 0.8266, 0.9035, 0.6094], ["O", 0.0254, 0.1502, 0.9732], ["Al", 0.896, 0.2951, 0.7095], ["O", 0.8552, 0.8854, 0.8743], ["O", 0.2618, 0.209, 0.7032], ["O", 0.7318, 0.6582, 0.9776], ["O", 0.5319, 0.6917, 0.6245], ["O", 0.9055, 0.9155, 0.4711], ["O", 0.8844, 0.0791, 0.768], ["Al", 0.4207, 0.8745, 0.6906], ["O", 0.1787, 0.4692, 0.9464], ["N", 0.8705, 0.1781, 0.5881], ["O", 0.0989, 0.5798, 0.5786], ["O", 0.4888, 0.2285, 0.7415], ["O", 0.2606, 0.8729, 0.82], ["N", 0.9228, 0.825, 0.9564], ["O", 0.2727, 0.9953, 0.5497], ["Al", 0.2044, 0.167, 0.8181], ["O", 0.1531, 0.5832, 0.6599], ["O", 0.7233, 0.9918, 0.8262], ["Al", 0.2489, 0.7199, 0.6513], ["O", 0.3331, 0.2493, 0.8182], ["O", 0.7413, 0.4622, 0.9467], ["O", 0.5835, 0.8813, 0.8866], ["Al", 0.8343, 0.0376, 0.7194], ["O", 0.0455, 0.3031, 0.7149], ["O", 0.9449, 0.5674, 0.9432], ["Al", 0.5774, 0.0334, 0.6226], ["O", 0.5458, 0.9141, 0.6616], ["O", 0.6409, 0.2081, 0.798], ["O", 0.9186, 0.2799, 0.9197], ["O", 0.8426, 0.4051, 0.682], ["O", 0.5493, 0.6317, 0.7738], ["O", 0.2548, 0.482, 0.8261], ["O", 0.8597, 0.5697, 0.5543], ["O", 0.3949, 0.2332, 0.6006], ["O", 0.0364, 0.4921, 0.7922], ["Al", 0.4604, 0.8028, 0.9096], ["O", 0.6291, 0.4185, 0.7511], ["Al", 0.7078, 0.3972, 0.6632], ["O", 0.5384, 0.6911, 0.942], ["O", 0.9923, 0.0453, 0.91], ["O", 0.1879, 0.0906, 0.8668], ["O", 0.7781, 0.7596, 0.5982], ["N", 0.1226, 0.2585, 0.6271], ["Al", 0.5321, 0.2764, 0.6246], ["Al", 0.3544, 0.3863, 0.8405], ["Al", 0.5664, 0.4372, 0.5414], ["Al", 0.8843, 0.4236, 0.9366], ["Al", 0.978, 0.8968, 0.9044], ["O", 0.5524, 0.2601, 0.9501], ["Al", 0.268, 0.306, 0.6154], ["O", 0.4724, 0.8499, 0.7999], ["O", 0.0211, 0.7771, 0.535], ["O", 0.2545, 0.4082, 0.5725], ["N", 0.9448, 0.6691, 0.7241], ["Al", 0.4036, 0.9342, 0.5387], ["O", 0.0643, 0.5615, 0.4921], ["N", 0.0882, 0.2526, 0.7986], ["Al", 0.2332, 0.9501, 0.8817], ["O", 0.7011, 0.5386, 0.6403], ["O", 0.243, 0.6931, 0.5168], ["O", 0.9037, 0.3761, 0.9908], ["O", 0.8875, 0.408, 0.4804], ["O", 0.6859, 0.7537, 0.8274], ["Al", 0.0361, 0.9317, 0.6718], ["O", 0.1329, 0.0914, 0.4769], ["Al", 0.7649, 0.6364, 0.8442], ["O", 0.479, 0.0619, 0.5142], ["Al", 0.5998, 0.7736, 0.7818], ["Al", 0.5911, 0.1438, 0.7095], ["O", 0.9274, 0.6187, 0.6375], ["O", 0.5417, 0.4192, 0.5966], ["O", 0.4236, 0.7883, 0.5568], ["O", 0.8834, 0.1543, 0.6844], ["O", 0.0852, 0.5981, 0.8776], ["Al", 0.707, 0.1434, 0.8413], ["O", 0.3616, 0.3678, 0.896], ["O", 0.5079, 0.7828, 0.7214], ["O", 0.2453, 0.0654, 0.779], ["Al", 0.5795, 0.5625, 0.6085], ["Al", 0.0923, 0.5846, 0.9299], ["O", 0.3824, 0.9405, 0.8872], ["Al", 0.8798, 0.0, 0.819], ["O", 0.9689, 0.9635, 0.6213], ["O", 0.6364, 0.5819, 0.5567], ["Al", 0.6571, 0.1891, 0.9202], ["Al", 0.127, 0.2103, 0.6803], ["N", 0.7165, 0.3524, 0.5321], ["O", 0.5571, 0.3681, 0.6712], ["O", 0.3968, 0.7158, 0.8724], ["Al", 0.7513, 0.6731, 0.552], ["O", 0.1105, 0.7938, 0.6647], ["Al", 0.5024, 0.9979, 0.8628], ["Al", 0.9843, 0.6319, 0.7752], ["O", 0.4091, 0.8473, 0.9636], ["Al", 0.4655, 0.817, 0.6096], ["Al", 0.7135, 0.8724, 0.86]]}, "structure_after_r2scan": {"lattice_angstrom": [[11.782, 0.0, 0.0], [0.0, 11.782, 0.0], [0.0, 0.0, 32.169]], "sites_fractional": [["Ga", 0.0073, 0.0108, 0.4491], ["In", 0.232, 0.235, 0.4554], ["Ga", 0.9877, 0.4922, 0.4504], ["In", 0.2558, 0.7739, 0.4621], ["Ga", 0.4626, 0.9999, 0.4603], ["In", 0.7423, 0.2939, 0.4643], ["Ga", 0.4072, 0.5101, 0.4674], ["In", 0.7746, 0.7852, 0.4467], ["As", 0.1037, 0.3639, 0.409], ["As", 0.3817, 0.1302, 0.4105], ["As", 0.1151, 0.8709, 0.4099], ["As", 0.3682, 0.638, 0.4113], ["As", 0.5889, 0.3893, 0.4179], ["As", 0.8722, 0.1427, 0.4163], ["As", 0.6046, 0.8881, 0.4146], ["As", 0.8797, 0.6266, 0.4071], ["Ga", 0.9907, 0.2459, 0.3647], ["In", 0.2505, 0.9986, 0.3659], ["Ga", 0.0003, 0.7477, 0.3643], ["In", 0.244, 0.4947, 0.3674], ["Ga", 0.5054, 0.2545, 0.3673], ["In", 0.75, 0.0063, 0.3682], ["Ga", 0.5024, 0.7518, 0.3672], ["In", 0.7378, 0.4913, 0.3678], ["As", 0.1151, 0.125, 0.3205], ["As", 0.385, 0.375, 0.3205], ["As", 0.1151, 0.625, 0.3205], ["As", 0.385, 0.875, 0.3205], ["As", 0.6151, 0.125, 0.3205], ["As", 0.885, 0.375, 0.3205], ["As", 0.6151, 0.625, 0.3205], ["As", 0.885, 0.875, 0.3205], ["Ga", 0.0, 0.0, 0.2747], ["In", 0.25, 0.25, 0.2747], ["Ga", 0.0, 0.5, 0.2747], ["In", 0.25, 0.75, 0.2747], ["Ga", 0.5, 0.0, 0.2747], ["In", 0.75, 0.25, 0.2747], ["Ga", 0.5, 0.5, 0.2747], ["In", 0.75, 0.75, 0.2747], ["As", 0.1151, 0.375, 0.2289], ["As", 0.385, 0.125, 0.2289], ["As", 0.1151, 0.875, 0.2289], ["As", 0.385, 0.625, 0.2289], ["As", 0.6151, 0.375, 0.2289], ["As", 0.885, 0.125, 0.2289], ["As", 0.6151, 0.875, 0.2289], ["As", 0.885, 0.625, 0.2289], ["Ga", 0.0, 0.25, 0.1831], ["In", 0.25, 0.0, 0.1831], ["Ga", 0.0, 0.75, 0.1831], ["In", 0.25, 0.5, 0.1831], ["Ga", 0.5, 0.25, 0.1831], ["In", 0.75, 0.0, 0.1831], ["Ga", 0.5, 0.75, 0.1831], ["In", 0.75, 0.5, 0.1831], ["As", 0.1151, 0.125, 0.1373], ["As", 0.385, 0.375, 0.1373], ["As", 0.1151, 0.625, 0.1373], ["As", 0.385, 0.875, 0.1373], ["As", 0.6151, 0.125, 0.1373], ["As", 0.885, 0.375, 0.1373], ["As", 0.6151, 0.625, 0.1373], ["As", 0.885, 0.875, 0.1373], ["Ga", 0.0036, 0.9987, 0.0919], ["In", 0.2595, 0.2392, 0.0911], ["Ga", 0.0074, 0.4953, 0.0941], ["In", 0.2516, 0.75, 0.091], ["Ga", 0.5092, 0.9959, 0.0885], ["In", 0.7499, 0.2432, 0.0916], ["Ga", 0.5, 0.4998, 0.0925], ["In", 0.7559, 0.7445, 0.0902], ["As", 0.1257, 0.3731, 0.05], ["As", 0.3861, 0.109, 0.0396], ["As", 0.1303, 0.8849, 0.0436], ["As", 0.3925, 0.6268, 0.0441], ["As", 0.6144, 0.377, 0.0477], ["As", 0.8776, 0.1066, 0.0471], ["As", 0.627, 0.8663, 0.0386], ["As", 0.9089, 0.6281, 0.0495], ["Ga", 0.9938, 0.2542, 0.0109], ["In", 0.29, 0.953, 0.9889], ["Ga", 0.0234, 0.7555, 0.9994], ["In", 0.2282, 0.5285, 0.0049], ["Ga", 0.4814, 0.2658, 0.0051], ["In", 0.7982, 0.9426, 0.9915], ["Ga", 0.5057, 0.7438, 0.9939], ["In", 0.7769, 0.4892, 0.0105], ["Al", 0.2406, 0.0597, 0.7246], ["Al", 0.3333, 0.3713, 0.5278], ["O", 0.1846, 0.4715, 0.7418], ["O", 0.3386, 0.8242, 0.6463], ["O", 0.682, 0.4993, 0.8315], ["O", 0.4882, 0.9463, 0.5881], ["O", 0.3799, 0.3698, 0.9751], ["Al", 0.2099, 0.5086, 0.6096], ["Al", 0.7758, 0.6474, 0.6436], ["O", 0.3266, 0.6527, 0.7815], ["Al", 0.6167, 0.3912, 0.863], ["Al", 0.0991, 0.8145, 0.8222], ["O", 0.7514, 0.6463, 0.8985], ["O", 0.3533, 0.9519, 0.7278], ["O", 0.4743, 0.306, 0.5253], ["Al", 0.9489, 0.0391, 0.5764], ["O", 0.2106, 0.2087, 0.9394], ["Al", 0.3602, 0.7436, 0.8239], ["Al", 0.6478, 0.5763, 0.9338], ["O", 0.9837, 0.893, 0.8073], ["Al", 0.2073, 0.5604, 0.7889], ["O", 0.6967, 0.2272, 0.7119], ["O", 0.8985, 0.4216, 0.8732], ["Al", 0.3539, 0.6476, 0.5508], ["O", 0.7038, 0.2655, 0.6278], ["O", 0.3009, 0.3951, 0.4739], ["Al", 0.3573, 0.9531, 0.7877], ["Al", 0.0941, 0.3582, 0.7633], ["Al", 0.8376, 0.7711, 0.7214], ["N", 0.701, 0.2699, 0.8781], ["O", 0.7262, 0.0035, 0.6275], ["O", 0.5884, 0.0905, 0.8819], ["O", 0.7326, 0.7461, 0.6792], ["N", 0.8642, 0.1434, 0.8408], ["Al", 0.6358, 0.8474, 0.7021], ["Al", 0.9587, 0.526, 0.5925], ["O", 0.5581, 0.4698, 0.9064], ["Al", 0.4961, 0.359, 0.7216], ["Al", 0.096, 0.6486, 0.5303], ["Al", 0.1866, 0.09, 0.5292], ["Al", 0.4219, 0.6326, 0.7375], ["Al", 0.7965, 0.1406, 0.6389], ["O", 0.1171, 0.0324, 0.6915], ["O", 0.4071, 0.477, 0.7259], ["Al", 0.4736, 0.2068, 0.8002], ["Al", 0.2679, 0.4975, 0.6961], ["O", 0.106, 0.68, 0.7953], ["Al", 0.0231, 0.6488, 0.6773], ["Al", 0.8551, 0.276, 0.8701], ["Al", 0.906, 0.1292, 0.9392], ["Al", 0.8985, 0.8373, 0.5204], ["O", 0.775, 0.7505, 0.5112], ["O", 0.6688, 0.0024, 0.7157], ["O", 0.0999, 0.8412, 0.8781], ["Al", 0.8498, 0.4188, 0.5326], ["Al", 0.8408, 0.6768, 0.9434], ["O", 0.3842, 0.8796, 0.4829], ["N", 0.8959, 0.8976, 0.6989], ["O", 0.292, 0.6329, 0.603], ["O", 0.4538, 0.0502, 0.8147], ["Al", 0.7041, 0.2812, 0.7621], ["O", 0.0585, 0.1224, 0.5559], ["O", 0.3148, 0.6474, 0.6966], ["O", 0.952, 0.3808, 0.573], ["N", 0.4995, 0.3699, 0.8236], ["Al", 0.9886, 0.5123, 0.8458], ["Al", 0.9387, 0.1865, 0.7928], ["O", 0.585, 0.1584, 0.5796], ["Al", 0.2583, 0.3405, 0.9378], ["O", 0.7613, 0.0927, 0.9475], ["Al", 0.4722, 0.3702, 0.9303], ["O", 0.8526, 0.9371, 0.5571], ["O", 0.1945, 0.9681, 0.9367], ["O", 0.8534, 0.2912, 0.7648], ["N", 0.4246, 0.5195, 0.526], ["O", 0.1306, 0.6627, 0.9728], ["O", 0.7081, 0.8048, 0.7506], ["O", 0.2848, 0.416, 0.6497], ["Al", 0.5716, 0.4835, 0.7936], ["Al", 0.1253, 0.0985, 0.9246], ["O", 0.2792, 0.2113, 0.5228], ["O", 0.5347, 0.1302, 0.658], ["Al", 0.4482, 0.173, 0.5486], ["O", 0.8922, 0.618, 0.8222], ["Al", 0.721, 0.2304, 0.5721], ["Al", 0.0075, 0.2456, 0.5889], ["Al", 0.8216, 0.8904, 0.6106], ["O", 0.024, 0.1395, 0.9729], ["Al", 0.8907, 0.2804, 0.7098], ["O", 0.847, 0.8688, 0.8757], ["O", 0.256, 0.1939, 0.7037], ["O", 0.7266, 0.6474, 0.9774], ["O", 0.5243, 0.6774, 0.6232], ["O", 0.9019, 0.9058, 0.4718], ["O", 0.88, 0.0627, 0.7675], ["Al", 0.414, 0.8604, 0.6911], ["O", 0.1744, 0.459, 0.9467], ["N", 0.8647, 0.1667, 0.5888], ["O", 0.0932, 0.5664, 0.578], ["O", 0.4823, 0.2147, 0.7417], ["O", 0.2528, 0.8579, 0.8207], ["N", 0.9175, 0.8145, 0.957], ["O", 0.2656, 0.9829, 0.5493], ["Al", 0.198, 0.1528, 0.8185], ["O", 0.1458, 0.5691, 0.6602], ["O", 0.7176, 0.9776, 0.8264], ["Al", 0.2418, 0.7081, 0.6517], ["O", 0.3277, 0.2337, 0.8191], ["O", 0.738, 0.4507, 0.9465], ["O", 0.5767, 0.8676, 0.8866], ["Al", 0.8281, 0.0219, 0.7191], ["O", 0.0399, 0.289, 0.7152], ["O", 0.9398, 0.56, 0.9421], ["Al", 0.5719, 0.0204, 0.623], ["O", 0.5396, 0.8978, 0.6611], ["O", 0.6347, 0.1921, 0.7978], ["O", 0.9101, 0.2657, 0.9204], ["O", 0.8379, 0.3899, 0.6818], ["O", 0.5429, 0.6174, 0.7738], ["O", 0.2483, 0.4637, 0.8251], ["O", 0.8559, 0.5584, 0.5542], ["O", 0.3894, 0.222, 0.6009], ["O", 0.0256, 0.4757, 0.7924], ["Al", 0.4544, 0.7901, 0.9099], ["O", 0.6219, 0.4046, 0.7509], ["Al", 0.7008, 0.3814, 0.6651], ["O", 0.5327, 0.6784, 0.9422], ["O", 0.986, 0.0316, 0.9106], ["O", 0.1803, 0.075, 0.8666], ["O", 0.7729, 0.7463, 0.599], ["N", 0.1178, 0.2457, 0.6275], ["Al", 0.5274, 0.2638, 0.6249], ["Al", 0.3494, 0.3712, 0.8409], ["Al", 0.5616, 0.426, 0.5413], ["Al", 0.8807, 0.4131, 0.9353], ["Al", 0.9708, 0.884, 0.9048], ["O", 0.5475, 0.2482, 0.9506], ["Al", 0.2624, 0.2944, 0.6159], ["O", 0.4648, 0.8353, 0.8001], ["O", 0.0154, 0.7685, 0.5367], ["O", 0.2494, 0.397, 0.5732], ["N", 0.9372, 0.6541, 0.7244], ["Al", 0.3981, 0.9242, 0.5395], ["O", 0.0626, 0.5634, 0.4894], ["N", 0.0819, 0.2378, 0.7986], ["Al", 0.2263, 0.9352, 0.8817], ["O", 0.6938, 0.5233, 0.6415], ["O", 0.2382, 0.6853, 0.5181], ["O", 0.9075, 0.3713, 0.9897], ["O", 0.8817, 0.4045, 0.4796], ["O", 0.6789, 0.7398, 0.8274], ["Al", 0.0294, 0.9177, 0.6719], ["O", 0.1276, 0.084, 0.4771], ["Al", 0.7579, 0.623, 0.8444], ["O", 0.4725, 0.0526, 0.5151], ["Al", 0.5924, 0.7598, 0.782], ["Al", 0.5843, 0.1303, 0.7097], ["O", 0.9211, 0.6044, 0.6377], ["O", 0.5365, 0.4055, 0.5962], ["O", 0.418, 0.7787, 0.5574], ["O", 0.8761, 0.1399, 0.6848], ["O", 0.0827, 0.5818, 0.8771], ["Al", 0.7009, 0.1293, 0.8417], ["O", 0.3564, 0.3562, 0.8963], ["O", 0.5014, 0.7692, 0.7218], ["O", 0.2391, 0.0504, 0.7795], ["Al", 0.574, 0.5477, 0.6091], ["Al", 0.0879, 0.5739, 0.9298], ["O", 0.3757, 0.9268, 0.8873], ["Al", 0.8731, 0.9864, 0.8187], ["O", 0.9638, 0.9505, 0.6215], ["O", 0.6333, 0.567, 0.5571], ["Al", 0.6522, 0.1762, 0.9208], ["Al", 0.1217, 0.1966, 0.6806], ["N", 0.7124, 0.3402, 0.5316], ["O", 0.5482, 0.3553, 0.6713], ["O", 0.3896, 0.7021, 0.8731], ["Al", 0.7465, 0.661, 0.5525], ["O", 0.1035, 0.7798, 0.6651], ["Al", 0.4959, 0.9855, 0.8638], ["Al", 0.977, 0.6163, 0.7756], ["O", 0.4079, 0.8388, 0.9637], ["Al", 0.4605, 0.8062, 0.6106], ["Al", 0.7066, 0.8581, 0.8602]]}, "definitions": "The barrier for holes is the channel's valence edge less the insulator's, and that for electrons is the insulator's conduction edge less the channel's. By our own rule, the glass's valence edge passes over one filled level for every 20 anions, which in oxides usually puts it 0.2 to 0.7 eV under the highest, and with nitrogen can put it further. Its conduction edge passes over up to as many empty levels that are spread over fewer than ten atoms.", "run_times": ["r²SCAN and HSE06 on the channel's crystal in our DFT code (8 atoms): 279 s on 16 vCPUs (AMD EPYC).", "melt, quench and vibrations of the glass with PET-MAD, 6 runs (124 atoms): 1,336 to 3,092 s each on 4 vCPUs (AMD EPYC, Intel Xeon).", "r²SCAN relaxation of the glass in our DFT code, 6 runs (124 atoms): 96 to 401 s each on 16 vCPUs (AMD EPYC, Intel Xeon).", "levels of the glass in our DFT code, once with HSE06 and twice with dielectric-dependent PBE0, 6 runs (124 atoms): 102 to 258 s each on 16 vCPUs (AMD EPYC, Intel Xeon).", "melt and quench of the insulator on the channel with PET-MAD, 10 runs (272 atoms): 821 to 1,471 s each on 16 vCPUs (AMD EPYC, Intel Xeon).", "r²SCAN relaxation of the stack in our DFT code, 10 runs (272 atoms): 190 to 401 s each on 16 vCPUs (AMD EPYC)."]}